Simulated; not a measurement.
{"material": "amorphous SiO₂/largely crystalline HfO₂ with an oxide layer of 75% Y and 25% Lu", "family": "dipole layers between amorphous silica and largely crystalline hafnia", "design": {"dopant": "Y", "codopant": "Lu", "share": 25}, "added_cations_1e14_per_cm2": {"Lu": 1.81, "Y": 5.44}, "method": "Learned potentials made this structure. NEP89 quenched the two films, and PET-MAD relaxed them, and then, with every mass set to 25 u, melted the middle of the stack at 5000 K, held it at 3200 K for 4.5 ps, cooled it to 1400 K in 9 ps and then to 100 K, and relaxed it. r²SCAN at 500 eV (PAW, Γ point, dipole correction) then relaxed it for up to 12 steps, towards 0.12 eV/Å. Atoms tagged 0 stayed where the potentials put them, and those tagged 2 moved as one body. The undoped stacks' and crystalline oxides' values were calculated beforehand in the DFT code, with the same PAW files. A threshold shift is the vacuum step of a blank, which is the same stack with a layer of HfO₂, less this stack's.", "check_against_measurements": "This method missed its check: for six elements, differences between mean shifts were 0.32 V off, where 0.25 was allowed and predicting no change gives 0.44. That supports a large change's direction, and not its size. The other quantities are unchecked. No measured shift was compared for Lu. Measured with Y alone, in other stacks: −0.14 V for 0.1 nm of its oxide, and −0.22 V for 0.7 nm (Zheng et al., IEEE Transactions on Electron Devices, 2022).", "limits": "There is no silicon channel, gate metal or fixed charge, and the layer was put at the interface by hand. The potentials have no explicit long-range electrostatics. PET-MAD's energies favour large dipoles more than r²SCAN's do, so it probably exaggerates differences between layers. The slab's free faces can set its gap. The melt's height is fixed by an assumed volume for each oxide, which the added thickness mostly repeats.", "note": "This is one small glass. Its step scatters from glass to glass by 0.6 to 1.2 V, depending on the layer, so only the mean of many is a prediction. A state's shares are as the DFT code divides it among the atoms, and another division would give other shares.", "zero_of_the_shifts": "The blank only adds HfO₂ to HfO₂, which should shift nothing, yet its vacuum step lies 0.26 ± 0.05 V from that of the stack with no layer, for an unknown cause. So the zero of these shifts is unsure by about that much, and those from the blank were mostly more negative than the measured ones.", "threshold_shift_of_all_cells_V": {"mean": -0.288, "standard_error": 0.077, "cells": 128, "mean_from_the_stack_with_no_layer": -0.024}, "r2SCAN": {"vacuum_step_hafnia_less_silica_eV": -0.677, "slab_gap_eV": 4.068, "highest_filled_state_shares": {"O": 0.94, "Si": 0.0, "Hf": 0.05, "Y": 0.01, "Lu": 0.0}, "lowest_empty_state_shares": {"O": 0.54, "Si": 0.03, "Hf": 0.23, "Y": 0.19, "Lu": 0.01}, "threshold_shift_V": -0.339, "largest_force_left_eV_per_angstrom": 0.077, "dopants": {"Lu": {"effective_coordination_number": 4.85, "oxygen_bond_angstrom": 2.17, "share_of_its_oxygens_on_Si": 0.4, "share_of_its_oxygens_on_Hf": 0.6}, "Y": {"effective_coordination_number": 5.21, "oxygen_bond_angstrom": 2.242, "share_of_its_oxygens_on_Si": 0.2, "share_of_its_oxygens_on_Hf": 0.8}}, "Si_O_Si_bridges": 44, "oxygens_on_one_Si": 8, "O_O_bonds": 0}, "structure_from_the_learned_potentials": {"cell_angstrom": [10.5, 10.5, 29.0], "elements": "O Si O O O Si Si Si Si O O Si O O O O Si O O O O O O Si O Si O O O O O Si O O O O Si O O Si O O Si O Si Si O O O Si Si Si Si O Si Si O Si O O O Si Si O O O O O O O O O O Hf O O O Hf Hf Hf O O O Hf O O O O Hf Hf Hf Hf O Hf Hf O O O O O Hf Hf O O O Hf Hf Hf O O O O O O O Hf O O O O O O O Hf O O Hf Hf Hf O O Hf O O O O Hf O O O O O O Hf Y O Y O O O Lu O O Y Y O O O O O O Y Lu Y", "tags": "10011101111111000001100011010111011110101011100001010001110100000111000122221112212121111111212211222121222122221112111221121212211122112211221211111111111111111111", "positions_angstrom": [[5.347, 9.485, 12.235], [4.524, 10.298, 5.73], [1.972, 4.996, 6.276], [3.529, 0.266, 9.724], [2.288, 5.609, 10.494], [3.723, 1.873, 13.918], [3.104, 3.962, 6.846], [1.281, 6.067, 14.407], [5.869, 8.652, 10.988], [1.887, 8.235, 11.776], [0.923, 4.538, 14.91], [1.036, 9.504, 11.145], [2.248, 1.758, 14.622], [7.604, 2.876, 10.392], [4.598, 0.019, 7.368], [3.506, 0.895, 5.066], [0.924, 6.164, 6.741], [7.426, 4.479, 6.123], [9.435, 8.549, 8.44], [1.416, 5.933, 12.816], [7.526, 8.756, 11.049], [1.912, 10.171, 6.671], [0.801, 6.593, 8.31], [9.848, 1.529, 6.074], [2.557, 6.422, 15.34], [5.787, 3.871, 13.656], [3.828, 8.836, 5.506], [9.994, 9.57, 11.734], [4.62, 3.964, 6.179], [10.347, 2.57, 19.069], [4.637, 4.587, 10.645], [0.143, 7.768, 9.188], [3.237, 8.404, 8.024], [3.751, 1.381, 12.346], [10.472, 6.948, 14.776], [5.888, 5.245, 12.815], [2.974, 1.269, 10.898], [7.57, 10.186, 7.323], [9.213, 2.813, 12.663], [2.565, 8.672, 6.55], [1.028, 9.099, 9.567], [9.697, 3.078, 6.481], [7.869, 2.35, 11.943], [5.325, 7.138, 11.146], [5.732, 5.607, 11.254], [2.15, 1.126, 5.95], [9.974, 0.565, 7.387], [9.91, 5.659, 6.357], [6.497, 2.114, 6.71], [3.206, 4.368, 9.934], [7.138, 0.727, 6.14], [8.542, 10.016, 11.134], [8.919, 4.444, 6.829], [8.658, 4.427, 8.447], [4.135, 9.626, 8.653], [7.366, 4.177, 9.402], [5.398, 9.062, 9.485], [1.437, 6.669, 11.399], [6.092, 4.233, 8.325], [1.586, 0.51, 11.351], [2.488, 2.455, 6.845], [8.942, 10.105, 8.205], [6.124, 3.7, 6.782], [1.508, 7.546, 6.067], [8.492, 1.073, 5.295], [7.114, 5.401, 10.429], [8.74, 0.208, 9.686], [0.012, 6.954, 10.615], [3.309, 4.565, 8.311], [6.03, 0.002, 5.194], [0.724, 1.404, 5.217], [2.763, 2.812, 10.326], [3.556, 2.728, 22.116], [5.306, 3.844, 22.397], [0.06, 5.254, 21.915], [5.3, 5.215, 23.866], [3.438, 5.096, 18.508], [7.103, 9.897, 19.535], [7.164, 6.274, 19.969], [7.059, 1.261, 23.506], [7.057, 0.005, 21.924], [2.293, 1.181, 19.862], [1.805, 10.465, 23.878], [6.052, 4.81, 16.844], [7.054, 7.978, 22.107], [8.144, 1.152, 19.515], [1.33, 6.552, 19.897], [8.974, 9.208, 20.238], [10.481, 7.959, 19.407], [3.508, 10.019, 19.547], [0.088, 4.678, 19.697], [5.336, 1.292, 17.14], [3.545, 5.255, 21.915], [7.039, 2.891, 19.608], [8.81, 3.843, 22.4], [8.803, 5.218, 23.867], [4.598, 3.268, 17.051], [5.353, 3.644, 20.352], [8.812, 10.466, 23.876], [5.307, 10.466, 23.88], [5.304, 9.096, 22.407], [3.394, 6.446, 19.879], [3.553, 0.004, 21.923], [10.339, 0.85, 15.583], [0.059, 2.728, 22.117], [3.55, 6.506, 23.5], [1.807, 3.846, 22.403], [0.369, 0.845, 19.901], [0.058, 0.006, 21.919], [0.053, 7.98, 22.11], [5.31, 2.408, 23.926], [1.799, 7.659, 23.93], [8.648, 3.918, 20.341], [5.133, 1.274, 19.154], [6.71, 10.22, 17.507], [3.558, 1.259, 23.506], [0.287, 0.097, 18.038], [4.207, 3.443, 13.872], [6.472, 4.088, 15.062], [1.809, 2.408, 23.934], [5.304, 7.656, 23.928], [7.129, 7.953, 18.709], [6.985, 4.822, 18.639], [7.052, 6.509, 23.496], [9.24, 6.416, 19.801], [7.049, 5.254, 21.911], [6.73, 8.032, 16.664], [8.805, 9.096, 22.403], [0.059, 1.257, 23.507], [3.404, 8.121, 18.672], [1.581, 9.283, 20.233], [1.762, 0.713, 16.492], [7.061, 2.729, 22.113], [8.8, 7.658, 23.927], [3.573, 0.044, 17.477], [1.804, 3.924, 20.379], [1.802, 9.096, 22.404], [3.552, 7.979, 22.116], [4.837, 1.1, 14.895], [6.529, 2.679, 12.825], [1.803, 5.216, 23.877], [8.808, 2.409, 23.933], [5.292, 9.398, 20.308], [0.052, 6.51, 23.5], [9.147, 1.768, 17.355], [7.001, 2.508, 17.556], [2.507, 4.405, 16.645], [2.107, 2.449, 17.378], [5.118, 6.549, 16.788], [5.209, 8.839, 15.55], [10.444, 2.662, 14.351], [9.267, 3.36, 15.926], [1.804, 9.306, 15.781], [9.617, 5.503, 16.32], [10.123, 8.938, 15.68], [5.299, 6.649, 20.332], [0.565, 4.947, 17.784], [7.844, 0.666, 12.068], [7.892, 9.002, 15.247], [10.109, 7.797, 17.48], [7.61, 6.237, 16.391], [3.482, 2.963, 19.358], [3.442, 8.1, 16.472], [6.222, 10.01, 14.049]]}, "structure_after_r2SCAN": {"cell_angstrom": [10.5, 10.5, 29.0], "elements": "O Si O O O Si Si Si Si O O Si O O O O Si O O O O O O Si O Si O O O O O Si O O O O Si O O Si O O Si O Si Si O O O Si Si Si Si O Si Si O Si O O O Si Si O O O O O O O O O O Hf O O O Hf Hf Hf O O O Hf O O O O Hf Hf Hf Hf O Hf Hf O O O O O Hf Hf O O O Hf Hf Hf O O O O O O O Hf O O O O O O O Hf O O Hf Hf Hf O O Hf O O O O Hf O O O O O O Hf Y O Y O O O Lu O O Y Y O O O O O O Y Lu Y", "tags": "10011101111111000001100011010111011110101011100001010001110100000111000122221112212121111111212211222121222122221112111221121212211122112211221211111111111111111111", "positions_angstrom": [[5.255, 9.487, 12.117], [4.524, 10.298, 5.73], [1.972, 4.996, 6.276], [3.508, 0.26, 9.7], [2.29, 5.628, 10.466], [3.502, 1.998, 13.805], [3.104, 3.962, 6.846], [1.014, 6.201, 14.288], [5.856, 8.642, 10.927], [1.858, 8.247, 11.745], [0.616, 4.697, 14.81], [0.994, 9.509, 11.122], [2.01, 1.91, 14.454], [7.485, 2.813, 10.299], [4.598, 0.019, 7.368], [3.506, 0.895, 5.066], [0.924, 6.164, 6.741], [7.426, 4.479, 6.123], [9.435, 8.549, 8.44], [1.31, 5.934, 12.74], [7.505, 8.748, 11.025], [1.912, 10.171, 6.671], [0.801, 6.593, 8.31], [9.848, 1.529, 6.074], [2.259, 6.573, 15.24], [5.64, 3.877, 13.543], [3.828, 8.836, 5.506], [9.956, 9.565, 11.73], [4.62, 3.964, 6.179], [9.936, 2.709, 18.832], [4.633, 4.57, 10.614], [0.136, 7.772, 9.174], [3.237, 8.404, 8.024], [3.649, 1.364, 12.294], [10.196, 7.094, 14.552], [5.88, 5.267, 12.757], [2.908, 1.272, 10.838], [7.57, 10.186, 7.323], [9.068, 2.909, 12.507], [2.565, 8.672, 6.55], [1.018, 9.099, 9.545], [9.697, 3.078, 6.481], [7.737, 2.344, 11.859], [5.313, 7.128, 11.037], [5.727, 5.608, 11.196], [2.15, 1.126, 5.95], [9.974, 0.565, 7.387], [9.91, 5.659, 6.357], [6.497, 2.114, 6.71], [3.191, 4.371, 9.926], [7.138, 0.727, 6.14], [8.506, 10.013, 11.124], [8.919, 4.444, 6.829], [8.658, 4.427, 8.447], [4.135, 9.626, 8.653], [7.355, 4.165, 9.383], [5.429, 9.071, 9.418], [1.413, 6.682, 11.349], [6.092, 4.233, 8.325], [1.509, 0.53, 11.265], [2.488, 2.455, 6.845], [8.942, 10.105, 8.205], [6.124, 3.7, 6.782], [1.508, 7.546, 6.067], [8.492, 1.073, 5.295], [7.132, 5.377, 10.421], [8.741, 0.206, 9.682], [-0.02, 6.961, 10.586], [3.309, 4.565, 8.311], [6.03, 0.002, 5.194], [0.724, 1.404, 5.217], [2.715, 2.821, 10.284], [3.124, 2.871, 21.901], [4.874, 3.988, 22.182], [-0.373, 5.398, 21.7], [4.867, 5.358, 23.651], [3.061, 5.238, 18.386], [6.691, 10.078, 19.33], [6.724, 6.467, 19.788], [6.626, 1.404, 23.291], [6.624, 0.148, 21.71], [1.86, 1.315, 19.651], [1.372, 10.608, 23.663], [5.69, 4.949, 16.679], [6.621, 8.122, 21.892], [7.768, 1.305, 19.348], [0.908, 6.707, 19.707], [8.56, 9.361, 20.021], [10.056, 8.092, 19.198], [3.084, 10.155, 19.365], [-0.339, 4.818, 19.496], [4.995, 1.472, 16.981], [3.112, 5.398, 21.7], [6.638, 3.042, 19.435], [8.377, 3.986, 22.185], [8.37, 5.361, 23.652], [4.216, 3.429, 16.887], [4.94, 3.801, 20.154], [8.379, 10.609, 23.662], [4.874, 10.609, 23.665], [4.871, 9.239, 22.192], [2.97, 6.603, 19.724], [3.121, 0.147, 21.708], [10.033, 0.969, 15.363], [-0.374, 2.871, 21.902], [3.117, 6.65, 23.286], [1.374, 3.989, 22.188], [-0.072, 0.98, 19.69], [-0.375, 0.149, 21.704], [-0.38, 8.123, 21.895], [4.878, 2.551, 23.711], [1.366, 7.802, 23.715], [8.244, 4.055, 20.137], [4.787, 1.435, 18.99], [6.406, 10.434, 17.293], [3.125, 1.402, 23.291], [-0.106, 0.229, 17.819], [4.027, 3.541, 13.631], [6.219, 4.05, 14.994], [1.376, 2.551, 23.719], [4.872, 7.799, 23.713], [6.707, 8.128, 18.51], [6.548, 5.002, 18.484], [6.619, 6.652, 23.281], [8.807, 6.572, 19.598], [6.616, 5.397, 21.696], [6.413, 8.159, 16.469], [8.372, 9.239, 22.188], [-0.374, 1.4, 23.292], [2.984, 8.275, 18.492], [1.14, 9.428, 20.023], [1.416, 0.849, 16.341], [6.628, 2.872, 21.898], [8.367, 7.801, 23.712], [3.222, 0.209, 17.306], [1.372, 4.058, 20.167], [1.37, 9.239, 22.189], [3.119, 8.122, 21.901], [4.586, 1.259, 14.814], [6.39, 2.65, 12.743], [1.37, 5.359, 23.662], [8.375, 2.552, 23.718], [4.875, 9.561, 20.096], [-0.38, 6.653, 23.285], [8.755, 1.885, 17.139], [6.641, 2.695, 17.392], [2.13, 4.58, 16.55], [1.705, 2.601, 17.191], [4.778, 6.703, 16.614], [4.912, 9.003, 15.372], [10.243, 2.793, 14.22], [8.972, 3.478, 15.731], [1.487, 9.453, 15.595], [9.262, 5.644, 16.091], [9.816, 9.086, 15.481], [4.871, 6.849, 20.178], [0.166, 5.134, 17.603], [7.78, 0.671, 12.026], [7.594, 9.145, 15.074], [9.682, 7.919, 17.262], [7.248, 6.351, 16.177], [3.082, 3.093, 19.207], [3.138, 8.274, 16.304], [5.986, 10.186, 13.927]]}, "run_times": ["melt and quench of 2 cells with the learned potential PET-MAD, 64 runs (164 atoms): 2,551 to 5,134 s each on 4 vCPUs (AMD EPYC, Intel Xeon).", "r²SCAN relaxation, 128 runs (164 atoms): 140 to 786 s each on 16 vCPUs (AMD EPYC, Intel Xeon).", "HSE06 single point, 4 runs (164 atoms): 558 to 772 s each on 16 vCPUs (AMD EPYC)."]}